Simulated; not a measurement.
{"formula": "Zr6TiPd", "space_group": "I4/mmm", "property": "relaxed structure and formation energy", "method": {"name": "r²SCAN", "program": "dft", "known_error": "On alloys and other crystals with few anions or none in our tests, it missed measured formation enthalpies by 0.05 eV per atom and volumes by 1.5% on average. Its competing phases and elements may have used any of our builds. Put on one zero, their energies agreed within 0.13 meV per atom in nine of ten, but about one magnetic run in fifty ended in another state."}, "notes": ["A learned potential took the relaxation's first steps, and DFT finished it. No distortion of lower symmetry was looked for, except any that an order of spins or orbitals brings, so the crystal may be unstable against one.", "The hull is built from a list of measured and predicted phases of these elements, in the same method. Most of those were relaxed by a learned potential and then loosely by DFT, which in a few left the potential's cell as it was.", "In our tests the cohesive energies of 22 transition metals missed by 0.4 eV per atom on average, and a compound carries its elements' errors in proportion.", "The states at the Fermi level are averaged over about 0.1 eV.", "A label such as Zr1 counts that element's sites, in the structure's order.", "The formation energy is relative to ω-Zr (lower in r²SCAN than its usual form), ω-Ti (lower in r²SCAN than its usual form) and fcc Pd (ferromagnetic in r²SCAN, unlike the real metal; the moments lower that metal by about 10 meV per Pd atom).", "Our list of phases has no other structure of this formula, so none was compared.", "r²SCAN can give a metal moments that are too large, or that the real one lacks, and can choose the wrong order."], "caution": "Some of these results are doubtful; see the notes after them.", "values": {"formation_energy_eV_per_atom": -0.108, "energy_above_hull_meV_per_atom": 76, "cohesive_energy_eV_per_atom": 5.47, "band_gap_eV": 0.0, "states_at_fermi_level_per_eV_per_atom": 0.97, "unenhanced_sommerfeld_coefficient_mJ_per_K2_per_mol_of_atoms": 2.28, "density_g_per_cm3": 6.82, "volume_Å3_per_atom": 21.34, "magnetic_order": "antiferromagnetic", "kind_of_order_is_decided_in_this_method": false, "net_moment_μB_per_formula_unit": 0.0, "dimensions_of_bonding": 3, "is_polar": false, "nearest_neighbours_Å": {"Zr–Pd": 2.94, "Zr–Ti": 2.94, "Zr–Zr": 3.08}, "neighbours": {"Zr1": "12 Zr (4 at 3.08, 4 at 3.21 and 4 at 3.34 Å)", "Zr2": "2 Ti at 2.94 Å, 2 Pd at 2.94 Å and 9 Zr at 3.08 to 3.52 Å", "Ti": "8 Zr at 2.94 Å and 4 Pd at 3.33 Å", "Pd": "8 Zr at 2.94 Å and 4 Ti at 3.33 Å [distorted cuboctahedron]"}, "lowest_mixture_of_other_formulas": [{"formula": "Zr", "share_of_atoms": 0.5}, {"formula": "Zr2Pd", "space_group": "I4/mmm", "share_of_atoms": 0.375, "formation_energy_eV_per_atom": -0.49, "structure_is_from": "the Materials Project"}, {"formula": "Ti", "share_of_atoms": 0.125}], "energy_above_that_mixture_meV_per_atom": 76}, "structure": {"cell": {"a": 4.714, "c": 15.368}, "sites": [["Zr", "4e", 0, 0, 0.2434], ["Zr", "8g", 0, 0.5, 0.1145], ["Ti", "2a", 0, 0, 0], ["Pd", "2b", 0, 0, 0.5]], "relaxed_in": "r²SCAN", "before_relaxation": {"source": "a calculated one from the Alexandria database", "space_group": "I4/mmm", "cell": {"a": 4.749, "c": 15.096}, "sites": [["Zr", "4e", 0, 0, 0.2437], ["Zr", "8g", 0, 0.5, 0.1151], ["Ti", "2a", 0, 0, 0], ["Pd", "2b", 0, 0, 0.5]]}}, "notes_on_the_results": {"notes": ["The magnetic order is undecided, since the lowest states are too close to rank with confidence."]}, "run_times": {"relaxation_and_ground_state": ["The learned potential PET-MAD, first guess at the structure, which DFT may not use (8 atoms): 13 s on 4 vCPUs (AMD EPYC).", "r²SCAN single point, 8 runs: from 8 s (8 atoms, 243 k-points, light settings) to 30 s (16 atoms, 128 k-points, spin-polarised, light settings) on 4 vCPUs, summing to 2.1 min.", "r²SCAN single point, 7 runs (spin-polarised): from 17 s (16 atoms, 128 k-points, light settings) to 2.0 min (32 atoms, 128 k-points, light settings) on 16 vCPUs (AMD EPYC), summing to 5.1 min.", "r²SCAN relaxation, 3 runs (spin-polarised): from 12 s (8 atoms, 243 k-points, 6 steps) to 1.7 min (32 atoms, 128 k-points, 4 steps) on 16 vCPUs (AMD EPYC), summing to 2.5 min.", "r²SCAN single point with band energies (32 atoms, 128 k-points, bands at 62 k-points, spin-polarised): 2.0 min on 16 vCPUs (Intel Xeon).", "Together these used 2.7 vCPU-hours."]}}